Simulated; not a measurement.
{"formula": "MgNiAs2O7", "space_group": "P2_1/c", "property": "Bader charges", "method": {"name": "r²SCAN+U (U = 2.4 eV on Ni), with Bader's analysis of the density", "program": "our DFT code", "known_error": "In our tests on over 100 crystals, our DFT code's and VASP's mean charges of an element differed by 0.01 e in the median, and by about 0.3 e at most, in perchlorates, where our DFT code's match a calculation with all the electrons."}, "notes": ["Sites are numbered by element in the order of the structure's list, and are given only where an element's atoms differ by 0.05 e or more.", "A Bader charge is not an oxidation state: in a salt it's usually smaller, and in an alloy it also counts how the atoms share the space.", "Our own script averages the atoms' charges, and gives any maximum of the density on a bond between two like atoms of a non-metal or metalloid to those atoms.", "The remaining notes are on the crystal's structure and ground state.", "In our tests on oxides of divalent Mn or Ni, the gap in r²SCAN with a U was mostly too narrow, by up to 1.8 eV.", "r²SCAN+U can choose the wrong magnetic order, or give one to a crystal that really has none."], "structure": {"cell": {"a": 7.17, "b": 8.498, "c": 9.542, "beta": 114.28}, "sites": [["Mg", "4e", 0.234, 0.0686, 0.1115], ["Ni", "4e", 0.3105, 0.0648, 0.6784], ["As", "4e", 0.0501, 0.7346, 0.7357], ["As", "4e", 0.474, 0.7234, 0.037], ["O", "4e", 0.0187, 0.5941, 0.6054], ["O", "4e", 0.1486, 0.2456, 0.7143], ["O", "4e", 0.117, 0.5931, 0.1917], ["O", "4e", 0.2371, 0.6596, 0.9064], ["O", "4e", 0.3697, 0.239, 0.5537], ["O", "4e", 0.4498, 0.6029, 0.6121], ["O", "4e", 0.4757, 0.0749, 0.3376]], "relaxed_in": "r²SCAN+U (U = 2.4 eV on Ni)", "starting_structure": "a calculated one from the Materials Project"}, "values": {"mean_charges_e": {"Mg": 1.78, "Ni": 1.42, "As": 2.88, "O": -1.28}, "charges_of_unlike_sites_e": {"O1": -1.35, "O2": -1.3, "O3": -1.24, "O4": -1.24, "O5": -1.29, "O6": -1.28, "O7": -1.27}, "mean_basin_volumes_Å3": {"Mg": 4.9, "Ni": 10.2, "As": 7.4, "O": 14.7}}, "ground_state": {"method": "r²SCAN+U", "program": "our DFT code", "energy_above_hull_meV_per_atom": 14, "magnetic_order": "antiferromagnetic"}, "run_times": {"this_property": ["Our DFT code, r²SCAN+U single point with Bader charges (44 atoms, 72 k-points, spin-polarised): 3.0 min on 16 vCPUs (AMD EPYC)."]}}